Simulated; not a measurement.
{"formula": "WFe4Pt5", "space_group": "P4/mmm", "property": "electric field gradients and quadrupole couplings", "method": {"name": "r²SCAN", "program": "dft", "known_error": "These runs use the DFT code's usual PAW data, as the ground state did."}, "notes": ["The gradients are for atoms at rest. Vzz is the tensor's principal value of largest size. A site's number counts its element's sites in the structure's order.", "Spin–orbit coupling is left out, which can move the gradients at and beside W and Pt. In our tests it moved some heavy elements' by next to nothing, and Bi's in Bi₂Se₃ by over half.", "The gradients are those of the magnetic state, whose order, uneven filling of the orbitals or slight distortion can give a site a gradient or an asymmetry that the structure's symmetry forbids. Where it makes a site's atoms differ, the largest is given.", "The remaining notes are on the crystal's structure and ground state.", "r²SCAN puts the magnetic metals Cr, Fe and Co too low in energy beside many of their compounds, so one that has been made can seem unstable, most of all where that element is among its competing phases.", "r²SCAN can give a metal moments that are too large, or that the real one lacks, and can choose the wrong order."], "caution": "Some of these results are doubtful; see the notes after them.", "values": {"sites": {"W": {"Vzz_1e21_V_per_m2": 4.24, "asymmetry": 0.0}, "Fe1": {"Vzz_1e21_V_per_m2": 4.15, "asymmetry": 0.0}, "Fe2": {"Vzz_1e21_V_per_m2": 2.72, "asymmetry": 0.0}, "Pt1": {"Vzz_1e21_V_per_m2": 7.39, "asymmetry": 0.0, "Vzz_axis": "along c"}, "Pt2": {"Vzz_1e21_V_per_m2": -2.82, "asymmetry": 0.0, "Vzz_axis": "along c"}, "Pt3": {"Vzz_1e21_V_per_m2": 6.46, "asymmetry": 0.0, "Vzz_axis": "along c"}}}, "structure": {"cell": {"a": 2.735, "c": 18.991}, "sites": [["W", "1a", 0, 0, 0], ["Fe", "2g", 0, 0, 0.2063], ["Fe", "2g", 0, 0, 0.402], ["Pt", "1d", 0.5, 0.5, 0.5], ["Pt", "2h", 0.5, 0.5, 0.1045], ["Pt", "2h", 0.5, 0.5, 0.304]], "relaxed_in": "r²SCAN", "starting_structure": "a calculated one from the Alexandria database"}, "ground_state": {"method": "r²SCAN", "program": "dft", "energy_above_hull_meV_per_atom": 11, "magnetic_order": "antiferromagnetic", "kind_of_order_is_decided_in_this_method": false}, "notes_on_the_results": {"notes": ["By Löwdin's projections in the DFT code, Pt1's d orbitals hold 9.06 electrons, and dxy + dx²−y² − (dxz + dyz)/2 − dz² is −0.05, with z along the axis of Vzz; Pt2's d orbitals hold 8.91 electrons, and dxy + dx²−y² − (dxz + dyz)/2 − dz² is −0.02, with z along the axis of Vzz; Pt3's d orbitals hold 9.06 electrons, and dxy + dx²−y² − (dxz + dyz)/2 − dz² is −0.06, with z along the axis of Vzz. These counts move charge from anions to cations, so they compare only between sites with like neighbours, and to about 0.03 electron. A positive imbalance makes Vzz more positive, but uneven p orbitals, which aren't counted, often outweigh it.", "The gradient at Pt1, Pt2 and Pt3 is what is left of large parts that cancel.", "At W, Fe1 and Fe2, a coarser mesh of k-points may change the gradient by up to a quarter, or by 0.04 × 10²¹ V/m² where it is small.", "We haven't compared a gradient at W, Pt1, Pt2 and Pt3 with measurement, so the known error doesn't cover it.", "The remaining notes are on the crystal's structure and ground state.", "The magnetic order is undecided, since the lowest states are too close to rank with confidence."]}, "run_times": {"this_property": ["r²SCAN single point with electric field gradients (20 atoms, 648 k-points, spin-polarised): 94 s on 16 vCPUs (AMD EPYC).", "r²SCAN single point with electric field gradients on a coarser k-mesh as a check (20 atoms, 324 k-points, spin-polarised): 3.9 min on 4 vCPUs (Intel Xeon).", "r²SCAN single point (20 atoms, 338 k-points, spin-polarised): 56 s on 16 vCPUs (AMD EPYC).", "Together these used 55 vCPU-minutes."]}}